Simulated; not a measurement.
{"formula": "Sr2Pd3P3", "space_group": "Immm", "property": "relaxed structure and formation energy", "method": {"name": "r²SCAN", "program": "dft", "known_error": "On compounds other than oxides and halides in our tests, it missed measured formation enthalpies by 0.06 eV per atom and volumes by 1.6% on average. Its competing phases and elements may have used any of our builds. Put on one zero, their energies agreed within 0.13 meV per atom in nine of ten, but about one magnetic run in fifty ended in another state."}, "notes": ["A learned potential took the relaxation's first steps, and DFT finished it. No distortion of lower symmetry was looked for, except any that an order of spins or orbitals brings, so the crystal may be unstable against one.", "The hull is built from a list of measured and predicted phases of these elements, in the same method. Most of those were relaxed by a learned potential and then loosely by DFT, which in a few left the potential's cell as it was.", "In our tests the cohesive energies of 22 transition metals missed by 0.4 eV per atom on average, and a compound carries its elements' errors in proportion.", "The states at the Fermi level are averaged over about 0.1 eV.", "A label such as Sr1 counts that element's sites, in the structure's order.", "The formation energy is relative to fcc Sr (ferromagnetic in r²SCAN, unlike the real metal; the moments lower that metal by about 8 meV per Sr atom), fcc Pd (ferromagnetic in r²SCAN, unlike the real metal; the moments lower that metal by about 10 meV per Pd atom) and black P (measured enthalpies usually start from red P or else from white P, which lies higher)."], "structure": {"cell": {"a": 4.201, "b": 4.242, "c": 34.35}, "sites": [["Sr", "4i", 0, 0, 0.1775], ["Sr", "4j", 0.5, 0, 0.0727], ["Pd", "2a", 0, 0, 0], ["Pd", "2c", 0.5, 0.5, 0], ["Pd", "4j", 0.5, 0, 0.2507], ["Pd", "4j", 0.5, 0, 0.3899], ["P", "4i", 0, 0, 0.2887], ["P", "4i", 0, 0, 0.3544], ["P", "4j", 0.5, 0, 0.46]], "relaxed_in": "r²SCAN", "before_relaxation": {"source": "a measured one from the Crystallography Open Database", "space_group": "Pmmm", "cell": {"a": 4.199, "b": 4.212, "c": 34.227}, "sites": [["Sr", "2q", 0, 0, 0.1761], ["Sr", "2r", 0, 0.5, 0.4264], ["Sr", "2s", 0.5, 0, 0.0725], ["Sr", "2t", 0.5, 0.5, 0.3203], ["Pd", "1a", 0, 0, 0], ["Pd", "1c", 0, 0, 0.5], ["Pd", "1f", 0.5, 0.5, 0], ["Pd", "1h", 0.5, 0.5, 0.5], ["Pd", "2r", 0, 0.5, 0.1104], ["Pd", "2r", 0, 0.5, 0.2495], ["Pd", "2s", 0.5, 0, 0.2507], ["Pd", "2s", 0.5, 0, 0.3904], ["P", "2q", 0, 0, 0.2862], ["P", "2q", 0, 0, 0.3514], ["P", "2r", 0, 0.5, 0.0386], ["P", "2s", 0.5, 0, 0.4586], ["P", "2t", 0.5, 0.5, 0.1433], ["P", "2t", 0.5, 0.5, 0.2092]]}}, "values": {"formation_energy_eV_per_atom": -1.006, "energy_above_hull_meV_per_atom": 0, "cohesive_energy_eV_per_atom": 4.26, "band_gap_eV": 0.0, "states_at_fermi_level_per_eV_per_atom": 0.26, "unenhanced_sommerfeld_coefficient_mJ_per_K2_per_mol_of_atoms": 0.61, "density_g_per_cm3": 6.37, "volume_Å3_per_atom": 19.13, "magnetic_order": "none", "dimensions_of_bonding": 3, "is_polar": false, "nearest_neighbours_Å": {"P–P": 2.26, "Pd–P": 2.41, "Sr–Pd": 3.14, "Sr–P": 3.18}, "neighbours": {"Sr1": "6 Pd (2 at 3.14, 2 at 3.25 and 2 at 3.28 Å) and 8 P (4 at 3.18 and 4 at 3.20 Å) [1 more P at 3.82 Å]", "Sr2": "6 P (4 at 3.19 and 2 at 3.28 Å) and 8 Pd (4 at 3.25, 2 at 3.26 and 2 at 3.28 Å) [SrP₆ trigonal prism]", "Pd1": "4 P at 2.53 Å, 4 Pd at 2.99 Å and 4 Sr at 3.26 Å", "Pd2": "4 P at 2.51 Å and 4 Pd at 2.99 Å", "Pd3": "4 P (2 at 2.47 and 2 at 2.52 Å), 4 Pd at 2.99 Å and 4 Sr (2 at 3.25 and 2 at 3.28 Å) [PdP₄ tetrahedron, angles 106 to 116°]", "Pd4": "3 P (1 at 2.41 and 2 at 2.43 Å) and 2 Sr at 3.14 Å [PdP₃ trigonal plane]", "P1": "1 P at 2.26 Å, 4 Pd (2 at 2.47 and 2 at 2.52 Å) and 4 Sr at 3.20 Å", "P2": "1 P at 2.26 Å, 2 Pd at 2.43 Å and 6 Sr (4 at 3.18 and 2 at 3.28 Å)", "P3": "5 Pd (1 at 2.41, 2 at 2.51 and 2 at 2.53 Å), 1 P at 2.75 Å and 4 Sr at 3.19 Å"}, "lowest_mixture_of_other_formulas": [{"formula": "Sr3Pd4P4", "space_group": "Pmmm", "share_of_atoms": 0.786, "formation_energy_eV_per_atom": -1.043, "structure_is_from": "OQMD"}, {"formula": "Sr2Pd4P3", "space_group": "I-4m2", "share_of_atoms": 0.161, "formation_energy_eV_per_atom": -0.967, "structure_is_by_analogy": true}, {"formula": "PdP2", "space_group": "C2/c", "share_of_atoms": 0.054, "formation_energy_eV_per_atom": -0.497, "structure_is_from": "the Materials Project"}], "energy_above_that_mixture_meV_per_atom": -4}, "measured": ["Measured at an unlisted temperature, in space group Pmmm: a = 4.199 Å, b = 4.212 Å and c = 34.227 Å (Johrendt and Mewis, Zeitschrift für anorganische und allgemeine Chemie 607, 169, 1992; COD 1536252). The relaxed volume is 1.1% larger. The relaxed crystal is more symmetric than the measured one: its cell's shape differs by strains of up to 0.3%, and its atoms are displaced by up to 0.10 Å. The measured crystal has twice as many atoms in its primitive cell.", "Measured on Sr2P3Pd3 (Pmmm): volume 18.92 Å³/atom (diffraction)."], "notes_on_the_results": {"notes": ["The crystal's relaxation began in space group Pmmm with 32 atoms in the primitive cell, and ended within 0.03 Å of the higher symmetry of space group Immm.", "Through its 8 P, Sr1 shares faces with 4 Sr, edges with 6 Sr and 6 Pd, and corners with 4 Sr and 12 Pd. Through its 6 P, Sr2 shares faces with 2 Sr, edges with 4 Sr and 8 Pd, and corners with 8 Sr (Sr–P–Sr 134 to 139°) and 8 Pd. Through their 4 P, Pd1 and Pd2 each share edges with 4 Sr and 6 Pd, and corners with 8 Sr and 4 Pd (Pd–P–Pd 123°). Through its 4 P, Pd3 shares edges with 4 Sr and 4 Pd, and corners with 8 Sr and 4 Pd (Pd–P–Pd 115 to 116°). Through its 3 P, Pd4 shares edges with 6 Sr, and corners with 4 Sr and 6 Pd (Pd–P–Pd 120 to 123°).", "No other structure of this formula was found to lie lower.", "The relaxed crystal is itself among the listed phases, one from the Materials Project, and the Materials Project or the COD lists a sample in its space group.", "No lower state came from starting with parallel or opposed spins.", "Its electrons could fill whole bands, but these overlap the next by at least 1.69 eV."]}, "run_times": {"relaxation_and_ground_state": ["The learned potential PET-MAD, first guess at the structure, which DFT may not use (32 atoms): 15 s on 4 vCPUs (AMD EPYC).", "r²SCAN single point, 22 runs: from 10 s (16 atoms, 144 k-points, spin-polarised, light settings) to 1.7 min (64 atoms, 36 k-points, spin-polarised, light settings) on 16 vCPUs (AMD EPYC), summing to 12 min.", "r²SCAN single point, 3 runs (16 atoms): from 14 s (144 k-points, light settings) to 24 s (49 k-points, spin-polarised) on 4 vCPUs (AMD EPYC), summing to 59 s.", "r²SCAN relaxation, 4 runs: from 12 s (16 atoms, 140 k-points, 3 steps) to 43 s (32 atoms, 70 k-points, 5 steps) on 16 vCPUs (AMD EPYC), summing to 1.8 min.", "r²SCAN single point with band energies (16 atoms, 160 k-points, bands at 156 k-points): 21 s on 16 vCPUs (AMD EPYC).", "Together these used 4.0 vCPU-hours."]}}